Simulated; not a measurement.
{"formula": "RbPuS4", "space_group": "P4/nbm", "property": "band gap", "method": {"name": "HSE06, without phonons or spin–orbit coupling", "program": "dft", "known_error": "We have no test on such magnets, and in our tests on four magnetic dioxides of actinides HSE06 missed the measured gap by 0.3 eV on average."}, "notes": ["The least direct gap is taken within one spin.", "HSE06's band edges were sought on its k-mesh, at points where the ground state's bands lie at or near their edges, and where its own levels pointed to a narrower gap. So a place that symmetry doesn't fix is usually taken from those bands, and is only rough.", "HSE06 with spin–orbit coupling isn't set up here for magnets.", "Spin–orbit coupling, which is left out, splits a partly filled f shell, and may change this gap markedly.", "Coordinates of k are in the reciprocal axes of the conventional cell.", "The remaining notes are on the crystal's structure and ground state.", "A partly filled 5f shell has several states in r²SCAN, and a calculation can end in one that is up to 0.1 eV per atom above the lowest, with another gap and another ranking of the magnetic orders.", "r²SCAN puts the filled 5f levels of plutonium too high and the empty ones too low, so the real gap may be much wider than r²SCAN's.", "The ground state's two gaps alone don't show whether spin–orbit coupling has inverted the bands.", "r²SCAN can choose the wrong magnetic order, or give one to a crystal that really has none."], "caution": "The crystal's structure or ground state is in some doubt; see the notes after the results.", "values": {"band_gap_eV": 2.09, "gap_type": "indirect", "valence_top_at": "near k = (0.44, 0.41, 0.04)", "conduction_bottom_at": "R", "least_direct_gap_eV": 2.18, "least_direct_gap_at": "near k = (0.33, 0.25, 0.25)", "band_gap_with_spin_orbit_eV": null}, "structure": {"origin_choice": 2, "cell": {"a": 6.031, "c": 8.307}, "sites": [["Rb", "2a", 0.25, 0.25, 0], ["Pu", "2b", 0.25, 0.25, 0.5], ["S", "8m", 0.1266, 0.8734, 0.3007]], "relaxed_in": "r²SCAN", "starting_structure": "a calculated one from the Alexandria database"}, "ground_state": {"method": "r²SCAN", "program": "dft", "energy_above_hull_meV_per_atom": 54, "band_gap_eV": 0.41, "band_gap_with_spin_orbit_eV": 0.25, "magnetic_order": "ferromagnetic", "kind_of_order_is_decided_in_this_method": false}, "notes_on_the_results": {"notes": ["Both edges belong to the majority spin.", "The remaining notes are on the crystal's structure and ground state.", "The ground state's moments on plutonium are the spins alone, without the orbital moments that spin–orbit coupling brings. The real moments on plutonium, and their order, may be quite different, or they may vanish.", "A distortion to a lower symmetry shifts atoms by up to 0.01 Å, which is averaged out in the structure that is given.", "A run with spin–orbit coupling can settle in several states, so it was started both afresh and from the saved density of a run without the coupling. The two ended 4 meV per Pu atom apart, which is too close to rank. The values with the coupling are those of the start from the density, and the fresh start had a gap of 0.17 eV. These starts can't rule out a still lower state. Each run that read the density was on the DFT code, and its time includes a repeat of the run that saved it."]}, "run_times": {"this_property": ["HSE06 single point with band energies (12 atoms, 24 k-points, bands at 10 k-points, spin-polarised): 11 min on 16 vCPUs (Intel Xeon).", "PBEsol+U single point, 2 runs (12 atoms, 8 k-points, spin-polarised): 8 to 61 s each on 4 vCPUs (Intel Xeon).", "PBEsol+U search for the lowest filling of the orbitals (12 atoms, 8 k-points, spin-polarised, light settings): 98 s on 4 vCPUs (Intel Xeon).", "HSE06 single point with band energies, with its SCF unconverged, 2 runs (12 atoms, 24 k-points, bands at 10 k-points, spin-polarised): 1.9 to 4.5 min each on 16 vCPUs (Intel Xeon).", "Together these used 4.8 vCPU-hours."]}}